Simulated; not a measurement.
{"formula": "Zr4CuAg", "space_group": "P4/mmm", "property": "electric field gradients and quadrupole couplings", "method": {"name": "r²SCAN", "program": "dft", "known_error": "In our tests on 74 crystals, 83 quadrupole couplings of various elements lay typically 10% from the measured ones, and within 25% four times in five, though small ones can be far off."}, "notes": ["The gradients are for atoms at rest. Vzz is the tensor's principal value of largest size. A coupling is the size of eQVzz/h, for the isotope's tabulated quadrupole moment Q (Stone, IAEA, INDC(NDS)-0833, 2021). A site's number counts its element's sites in the structure's order."], "caution": "Some of these results are doubtful; see the notes after them.", "structure": {"cell": {"a": 3.241, "c": 11.592}, "sites": [["Zr", "2g", 0, 0, 0.3301], ["Zr", "2h", 0.5, 0.5, 0.1464], ["Cu", "1a", 0, 0, 0], ["Ag", "1d", 0.5, 0.5, 0.5]], "relaxed_in": "r²SCAN", "starting_structure": "a calculated one from the Open Quantum Materials Database"}, "values": {"sites": {"Zr1": {"Vzz_1e21_V_per_m2": -0.12, "asymmetry": 0.0, "isotope": "91Zr", "quadrupole_coupling_size_MHz": 0.508, "highest_NQR_line_MHz": 0.153}, "Zr2": {"Vzz_1e21_V_per_m2": null}, "Cu": {"Vzz_1e21_V_per_m2": -3.33, "asymmetry": 0.0, "Vzz_axis": "along c", "isotope": "63Cu", "quadrupole_coupling_size_MHz": 17.7, "highest_NQR_line_MHz": 8.85}, "Ag": {"Vzz_1e21_V_per_m2": -4.75, "asymmetry": 0.0}}}, "ground_state": {"method": "r²SCAN", "program": "dft", "energy_above_hull_meV_per_atom": 0, "magnetic_order": "none"}, "notes_on_the_results": {"notes": ["In 10²¹ V/m², Vzz comes out as +0.02 (asymmetry 0.00) at Zr2. That isn't given as a value, since it changes much with the k-points.", "By Löwdin's projections, Cu's d orbitals hold 9.67 electrons, and dxy + dx²−y² − (dxz + dyz)/2 − dz² is −0.02, with z along the axis of Vzz. These counts move charge from anions to cations, so they compare only between sites with like neighbours, and to about 0.03 electron. A positive imbalance makes Vzz more positive, but uneven p orbitals, which aren't counted, often outweigh it.", "At Zr1 and Ag, a coarser mesh of k-points may change the gradient by up to a quarter, or by 0.04 × 10²¹ V/m² where it is small."]}, "run_times": {"this_property": ["r²SCAN single point with electric field gradients (6 atoms, 3,240 k-points): 10 s on 16 vCPUs (AMD EPYC).", "r²SCAN single point with electric field gradients (6 atoms, 1,536 k-points): 21 s on 4 vCPUs (AMD EPYC).", "r²SCAN single point (6 atoms, 726 k-points): 15 s on 4 vCPUs (AMD EPYC).", "Together these used 5.1 vCPU-minutes."]}}